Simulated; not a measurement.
{"formula": "ZnS", "space_group": "P3m1", "property": "orbital make-up of the electronic states", "method": {"name": "r²SCAN, with Löwdin's projections of the states", "program": "our DFT code", "known_error": "In our tests on 61 crystals, our DFT code and VASP agreed within 0.05 eV on a centre and 1 point on a share nine times in ten, but another choice of orbitals often changes a share by 10 to 60% of itself, and typically moves a centre by 0.1 eV, or by 0.3 for an early metal's d and 0.7 for a metal's p."}, "notes": ["Our DFT code projects the states on free atoms' orbitals, made orthogonal by Löwdin's method, and our own script averages over energy, so counts and shares are approximate.", "A shell's centre is the mean energy of the middle 80% of its filled states, over all its element's atoms, and its marks are the means around their 10% and 90% points. Its count includes its share of the bonds, so a formally empty shell has one too.", "In our tests against measurement (in arXiv:1505.05245 and arXiv:2007.11150), r²SCAN put the d states of Zn and Cd 1.6 to 3.2 eV too high.", "Energies are from the valence-band top, and states are counted down to −17 eV. A shell may have gaps between its marks, so its centre is a mean and needn't be a level. Weight in a distant band can pull a mark far out, and the centre too.", "The shares of the highest filled and the lowest empty state are means over any states that are degenerate with them. Those within 0.3 eV can differ, since a flatter band nearby can outweigh that state.", "The remaining notes are on the crystal's structure and ground state.", "The gap in r²SCAN is typically 20 to 30% too narrow, by our tests."], "caution": "Some of these results are doubtful; see the notes after them.", "values": {"filled_shells": {"Zn 3d": {"electrons_per_atom": 10.0, "centre_eV": -6.13, "lower_mark_eV": -6.5, "upper_mark_eV": -5.2}, "S 3p": {"electrons_per_atom": 5.2, "centre_eV": -2.62, "lower_mark_eV": -5.8, "upper_mark_eV": -0.8}}, "shares_within_0.3_eV_of_the_valence_band_top_percent": {"S 3p": 88, "Zn 3d": 10, "the rest": 2}, "shares_within_0.3_eV_of_the_conduction_band_bottom_percent": {"S 3p": 5, "the rest": 95}, "shares_of_the_highest_filled_state_percent": {"S 3p": 89, "Zn 3d": 10, "the rest": 1}, "shares_of_the_lowest_empty_state_percent": {"the rest": 100}}, "structure": {"cell": {"a": 3.811, "c": 68.465}, "sites": [["Zn", "1a", 0, 0, 0], ["Zn", "1a", 0, 0, 0.091], ["Zn", "1a", 0, 0, 0.182], ["Zn", "1a", 0, 0, 0.3183], ["Zn", "1a", 0, 0, 0.4547], ["Zn", "1a", 0, 0, 0.591], ["Zn", "1a", 0, 0, 0.7274], ["Zn", "1a", 0, 0, 0.8637], ["Zn", "1b", "1/3", "2/3", 0.0455], ["Zn", "1b", "1/3", "2/3", 0.2275], ["Zn", "1b", "1/3", "2/3", 0.3638], ["Zn", "1b", "1/3", "2/3", 0.5001], ["Zn", "1b", "1/3", "2/3", 0.6365], ["Zn", "1b", "1/3", "2/3", 0.7728], ["Zn", "1b", "1/3", "2/3", 0.9091], ["Zn", "1c", "2/3", "1/3", 0.1365], ["Zn", "1c", "2/3", "1/3", 0.2729], ["Zn", "1c", "2/3", "1/3", 0.4092], ["Zn", "1c", "2/3", "1/3", 0.5456], ["Zn", "1c", "2/3", "1/3", 0.6819], ["Zn", "1c", "2/3", "1/3", 0.8182], ["Zn", "1c", "2/3", "1/3", 0.9546], ["S", "1a", 0, 0, 0.0569], ["S", "1a", 0, 0, 0.1479], ["S", "1a", 0, 0, 0.2843], ["S", "1a", 0, 0, 0.4206], ["S", "1a", 0, 0, 0.5569], ["S", "1a", 0, 0, 0.6933], ["S", "1a", 0, 0, 0.8296], ["S", "1a", 0, 0, 0.9659], ["S", "1b", "1/3", "2/3", 0.0114], ["S", "1b", "1/3", "2/3", 0.1934], ["S", "1b", "1/3", "2/3", 0.3297], ["S", "1b", "1/3", "2/3", 0.466], ["S", "1b", "1/3", "2/3", 0.6024], ["S", "1b", "1/3", "2/3", 0.7387], ["S", "1b", "1/3", "2/3", 0.875], ["S", "1c", "2/3", "1/3", 0.1024], ["S", "1c", "2/3", "1/3", 0.2388], ["S", "1c", "2/3", "1/3", 0.3751], ["S", "1c", "2/3", "1/3", 0.5115], ["S", "1c", "2/3", "1/3", 0.6478], ["S", "1c", "2/3", "1/3", 0.7842], ["S", "1c", "2/3", "1/3", 0.9205]], "relaxed_in": "r²SCAN", "starting_structure": "a calculated one from the Materials Project"}, "ground_state": {"method": "r²SCAN", "program": "our DFT code", "energy_above_hull_meV_per_atom": 0, "magnetic_order": "none"}, "notes_on_the_results": {"notes": ["The rest of the states lies in shells that aren't named, such as most elements' outer s, or in no orbital, as between the atoms. At the conduction-band bottom it is so large that the named shells are a poor description. Most metals' empty p shells aren't projected on, so their neighbours' counts and shares take in part of that weight."]}, "run_times": {"this_property": ["Our DFT code, r²SCAN single point with density of states (44 atoms, 192 k-points, 867-point k-mesh for the density of states): 8.3 min on 16 vCPUs (AMD EPYC)."]}}